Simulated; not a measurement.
{"formula": "Pu2Os3Si", "space_group": "R-3m", "property": "relaxed structure and formation energy", "method": {"name": "r²SCAN", "program": "dft", "known_error": "On compounds of Pa to Cm in our tests, with or without rVV10, it missed over 50 measured formation enthalpies by 0.07 to 0.08 eV per atom and 147 volumes by 2.2% on average."}, "notes": ["A learned potential took the relaxation's first steps, and DFT finished it. No distortion of lower symmetry was looked for, except any that an order of spins or orbitals brings, so the crystal may be unstable against one.", "The values with spin–orbit coupling rest on a further run, with no atom moved and the spins started along c. All the others leave it out. With Pa to Cm we haven't tested the coupling's effect on the formation energy against measurement, and it can differ much between functionals and between programs.", "The hull is built from a list of measured and predicted phases of these elements, in the same method. Most of those were relaxed by a learned potential and then loosely by DFT, which in a few left the potential's cell as it was.", "In our tests the cohesive energies of 22 transition metals missed by 0.4 eV per atom on average, and a compound carries its elements' errors in proportion.", "In our tests the cohesive energies of Th to Cm missed by up to 1 eV per atom.", "The density takes Pu's mass number as 244.", "The states at the Fermi level are averaged over about 0.1 eV.", "Our list of phases has no other structure of this formula, so none was compared.", "A partly filled 5f shell has several states in r²SCAN, and a calculation can end in one that is up to 0.1 eV per atom above the lowest, with another gap and another ranking of the magnetic orders. In our tests, r²SCAN's volumes for metals with moments on plutonium ran from 6% too small to 10% too large.", "The moments on plutonium are the spins alone, without the orbital moment, which opposes the spin and is usually as large or larger. The real moments on plutonium, and their order, may be quite different, and in many such metals they vanish. With five 5f electrons plutonium's real moment is about 1 μB at most, and with six it is zero, so a larger spin here doesn't mean a larger real moment.", "Plutonium has no stable isotope, so this crystal is radioactive.", "DFT can miss strong correlation in the 5f bands of plutonium, so the real states at the Fermi level may be quite different.", "r²SCAN can give a metal moments that are too large, or that the real one lacks, and can choose the wrong order."], "caution": "Some of these results are doubtful; see the notes after them.", "structure": {"cell": {"a": 5.485, "c": 12.059}, "sites": [["Pu", "6c", 0, 0, 0.376], ["Os", "9d", 0.5, 0, 0.5], ["Si", "3a", 0, 0, 0]], "relaxed_in": "r²SCAN", "before_relaxation": {"source": "a calculated one from the Alexandria database", "space_group": "R-3m", "cell": {"a": 5.542, "c": 11.707}, "sites": [["Pu", "6c", 0, 0, 0.3756], ["Os", "9d", 0.5, 0, 0.5], ["Si", "3a", 0, 0, 0]]}}, "values": {"formation_energy_eV_per_atom": -0.346, "energy_above_hull_meV_per_atom": 46, "cohesive_energy_eV_per_atom": 6.26, "band_gap_eV": 0.0, "states_at_fermi_level_per_eV_per_atom": 1.51, "unenhanced_sommerfeld_coefficient_mJ_per_K2_per_mol_of_atoms": 3.56, "density_g_per_cm3": 17.23, "volume_Å3_per_atom": 17.45, "magnetic_order": "ferrimagnetic", "kind_of_order_is_decided_in_this_method": true, "net_moment_μB_per_formula_unit": 7.98, "formation_energy_with_spin_orbit_eV_per_atom": -0.407, "band_gap_with_spin_orbit_eV": 0.0, "states_at_fermi_level_with_spin_orbit_per_eV_per_atom": 1.24, "dimensions_of_bonding": 3, "is_polar": false, "nearest_neighbours_Å": {"Os–Si": 2.56, "Pu–Os": 2.98}, "neighbours": {"Pu": "9 Os (3 at 2.98 and 6 at 3.12 Å), 4 Pu (1 at 2.99 and 3 at 3.33 Å) and 3 Si at 3.21 Å", "Os": "2 Si at 2.56 Å, 4 Os at 2.74 Å and 6 Pu (2 at 2.98 and 4 at 3.12 Å)", "Si": "6 Os at 2.56 Å and 6 Pu at 3.21 Å [icosahedron]"}, "lowest_mixture_of_other_formulas": [{"formula": "PuOs2", "space_group": "P6_3/mmc", "share_of_atoms": 0.542, "formation_energy_eV_per_atom": -0.195}, {"formula": "PuOs2Si2", "space_group": "I4/mmm", "share_of_atoms": 0.347, "formation_energy_eV_per_atom": -0.669, "structure_is_from": "the Materials Project"}, {"formula": "Pu3Si", "space_group": "Pm-3m", "share_of_atoms": 0.111, "formation_energy_eV_per_atom": -0.485, "structure_is_by_analogy": true}], "energy_above_that_mixture_meV_per_atom": 46}, "notes_on_the_results": {"notes": ["The formation energy is relative to distorted δ-Pu (not its usual form, antiferromagnetic in r²SCAN, unlike the real metal), hcp Os and diamond Si.", "The relaxed crystal is itself among the listed phases, one from Alexandria.", "Spin–orbit coupling's change in the states at the Fermi level is so large that it may come from a sharp peak in the density of states, and is then unreliable."]}, "run_times": {"relaxation_and_ground_state": ["The learned potential PET-OMat, first guess at the structure, which DFT may not use (6 atoms): 10 s on 4 vCPUs (AMD EPYC).", "r²SCAN single point, 9 runs (spin-polarised): from 7 s (6 atoms, 80 k-points) to 57 s (6 atoms, 10×10×10 k-mesh) on 4 vCPUs (AMD EPYC), summing to 3.2 min.", "r²SCAN single point, 8 runs (spin-polarised): from 13 s (12 atoms, 216 k-points, light settings) to 2.1 min (12 atoms, 420 k-points) on 16 vCPUs, summing to 6.5 min.", "r²SCAN relaxation, 4 runs (spin-polarised): from 33 s (6 atoms, 500 k-points, 7 steps) to 13 min (12 atoms, 200 k-points, 10 steps) on 16 vCPUs, summing to 17 min.", "r²SCAN single point with band energies (6 atoms, 10×10×10 k-mesh, bands at 247 k-points, spin-polarised): 76 s on 16 vCPUs (Intel Xeon).", "r²SCAN single point with density of states (6 atoms, 243 k-points, 1,944-point k-mesh for the density of states, spin-polarised): 27 s on 16 vCPUs (Intel Xeon).", "r²SCAN+SOC single point with density of states (6 atoms, 243 k-points, 1,944-point k-mesh for the density of states): 89 s on 16 vCPUs (Intel Xeon).", "Together these used 7.4 vCPU-hours."]}}